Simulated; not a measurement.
{"formula": "Mn4SiAsP2", "space_group": "Pmm2", "property": "magnetic moments under pressure", "method": {"name": "r²SCAN, from cells of slightly less and more volume with the shape and atoms relaxed, at 0 K", "program": "dft", "known_error": "In our tests of r²SCAN on three strongly magnetic metals, the net moment's fall with pressure was within 12% of the measured one in two of them, but three times too small in YFe₂, and in 29 crystals whose d ln m/d ln V was 1 or more, another meta-GGA found no magnetic order in half, and typically differed by a factor of two in the rest."}, "notes": ["r²SCAN can give V, Cr or Mn moments that are too large, or that the real metal lacks, and may then make it far too soft. In one test, on ten metals in which a third or more of the atoms were of those elements and had at least 1 μB, three bulk moduli were 24 to 43% below the measured ones, and the rest within 18%.", "The remaining notes are on the crystal's structure and ground state.", "r²SCAN can give a metal moments that are too large, or that the real one lacks, and can choose the wrong order.", "r²SCAN's large moments on Mn made several metals' volumes over 5% too large in our tests."], "caution": "The crystal's structure or ground state is in some doubt; see the notes after the results.", "values": {"log_moment_slope_with_log_volume": 1.07, "hydrostatic_bulk_modulus_GPa": 84.9}, "structure": {"cell": {"a": 3.524, "b": 5.614, "c": 5.999}, "sites": [["Mn", "2g", 0, 0.2471, 0], ["Mn", "2h", 0.5, 0.2462, 0.455], ["Si", "1a", 0, 0, 0.6431], ["As", "1d", 0.5, 0.5, 0.8063], ["P", "1b", 0, 0.5, 0.3233], ["P", "1c", 0.5, 0, 0.1361]], "relaxed_in": "r²SCAN", "starting_structure": "a calculated one, made by putting other elements into a structure from the Materials Project or the Crystallography Open Database and relaxing it with the learned potential PET-OMat"}, "ground_state": {"method": "r²SCAN", "program": "dft", "energy_above_hull_meV_per_atom": 47, "magnetic_order": "antiferromagnetic"}, "notes_on_the_results": {"notes": ["With 2% less and more volume (steps of 0.02 in ln V), and the shape and atoms relaxed, in the same magnetic order, the pressure changes by +1.77 and −1.63 GPa, which is a bulk modulus of 84.9 GPa. Each 1% of volume changes a by 0.39%, b by 0.26% and c by 0.36%.", "The integral of the spin density's size, which is 1.78 μB per atom, changes by −2.17% when squeezed and by +2.11% when stretched, so d ln m/d ln V is 1.07.", "The remaining notes are on the crystal's structure and ground state.", "The crystal's relaxation moved far from the starting structure.", "The crystal's relaxation began in space group Pm with 8 atoms in the primitive cell, and ended within 0.03 Å of the higher symmetry of space group Pmm2.", "Against the structure on which the magnetic orders were first compared, the lowest one's relaxation strains the crystal by up to 2.9% and shifts atoms by up to 0.06 Å."]}, "run_times": {"this_property": ["r²SCAN relaxation in a fixed cell, 7 runs (16 atoms, 360 k-points, spin-polarised): from 44 s (1 step) to 1.8 min (5 steps) on 16 vCPUs (AMD EPYC), summing to 8.6 min."]}}